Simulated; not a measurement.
{"formula": "LiFe(SO4)F", "space_group": "P-1", "property": "lattice thermal conductivity", "of": {"temperature_K": 600}, "method": {"name": "the phonons' Boltzmann equation with three-phonon, four-phonon and isotope scattering but none by spins, and wave-like tunnelling between branches, on forces from r²SCAN+U", "program": "The DFT code, phono3py 4.13 and FourPhonon 1.3, with our own scripts for the force constants", "known_error": "In our tests near 300 K, some in PBEsol, crystals that were too anharmonic for this method or had imaginary modes came out at 0.3 to 4 times the measured value."}, "notes": ["The crystal is taken as perfectly ordered, and any mixing of its elements on one kind of site, as in a solid solution, would usually lower the conductivity, and greatly if their masses differ widely.", "The forces are those of the antiferromagnetic state that was calculated, at 0 K. Heat that the spins carry is left out, and so is their scattering of phonons. That scattering would lower the lattice's part, above all where the spins are disordered. In our test at 300 K, MnF₂, MnO and MnTe, and NiO and Fe₂O₃ with a U, came out at 0.7 to 1.4 times their measured conductivities, but Cr₂O₃ at 3.4 times.", "An element's sites are numbered in the order in which the structure lists them.", "Wavevectors q are in the reciprocal axes of the conventional cell.", "The remaining notes are on the crystal's structure and ground state.", "In our tests on oxides, the gap in r²SCAN with a U missed measured ones by 0.5 eV on average, and was about as often too wide as too narrow.", "r²SCAN+U can choose the wrong magnetic order, or give one to a crystal that really has none."], "caution": "Some of these results are doubtful; see the notes after them.", "values": {"conductivity_W_per_m_K": null}, "structure": {"cell": {"a": 5.164, "b": 5.507, "c": 7.243, "alpha": 105.97, "beta": 106.98, "gamma": 99.2}, "sites": [["Li", "2i", 0.2816, 0.6418, 0.3021], ["Fe", "1a", 0, 0, 0], ["Fe", "1b", 0, 0, 0.5], ["S", "2i", 0.3202, 0.6411, 0.7486], ["O", "2i", 0.0815, 0.6437, 0.8236], ["O", "2i", 0.2898, 0.7794, 0.597], ["O", "2i", 0.3195, 0.3659, 0.6451], ["O", "2i", 0.4124, 0.2381, 0.0802], ["F", "2i", 0.1205, 0.9054, 0.2528]], "relaxed_in": "r²SCAN+U (U = 2.5 eV on Fe)", "starting_structure": "a calculated one from the Materials Project"}, "ground_state": {"method": "r²SCAN+U", "program": "dft", "energy_above_hull_meV_per_atom": 9, "magnetic_order": "antiferromagnetic"}, "notes_on_the_results": {"notes": ["The conductivity isn't settled, since at 600 K the calculated widths of its phonons are on average 12.0% of their frequencies, and we trust this perturbation theory only up to 8%. Without four-phonon scattering, whose calculated rates are unsure once they are so high, the mean width would be 6.1%. The fitted force constants give no imaginary phonon.", "The solution itself came to 1.32 W/(m K), as a mean over directions. That and the figures below may be far off, and count as no values. In our tests, crystals that were too anharmonic mostly came out at 0.4 to 0.9 times their measured conductivities, but CuI at 4 times. The force constants were fitted to the forces in 70 randomly displaced supercells, with Born charges found by perturbation theory with PBEsol+U, on the crystal as relaxed in that, with a U of 3.5 eV on Fe.", "By direction, the solution came to 1.27 W/(m K) along a, 1.41 along b and 1.21 along c, and its principal values are 1.18, 1.33 and 1.45. The lowest lies 25° from c.", "The heat capacity is 3.19 MJ/(m³ K). In displacements as large as classical thermal motion's, the cubic forces are 21% of the harmonic ones. The strongest bonds set that figure, which says little of a loosely held atom. Over all the modes, most of which carry little heat, the phonons' widths are on average 12.0% of their frequencies, and would be 6.1% without four-phonon scattering. Four-phonon collisions make 42% of the scattering of those that carry the heat.", "Half of the heat is carried by phonons below 60 cm⁻¹, and nine tenths below 295, in a spectrum that reaches 1239 and whose widest gap runs from 651 to 985. Half is carried by free paths of over 2.7 nm, in modes that hold 0.97% of the heat capacity. Half is carried by phonons that are faster than 2.6 km/s, and half by those that live longer than 0.98 ps. These medians follow whichever modes still carry the heat, so more scattering can raise them.", "By frequency, in steps of 100 cm⁻¹ from zero, the shares of the heat are 69, 16, 6, 2, 2, 1 and 1%, with 4% above 700. By branch, counted from the lowest at each wavevector, the first 6 carry 23, 29, 14, 4, 3 and 2%, and the other 42 together 25%.", "These are the 8 modes with the largest shares of the heat on this mesh of 441 wavevectors, each with its number of equivalent wavevectors, its frequency, speed and lifetime, and their joint share: branch 2 at q = (0, 0, 1/7), ×2, 26 cm⁻¹, 3.6 km/s, 8.0 ps, 2.8%; branch 1 at q = (1/9, 0, 0), ×2, 18 cm⁻¹, 2.8 km/s, 11 ps, 2.5%; branch 2 at q = (0, 1/7, −1/7), ×2, 32 cm⁻¹, 3.9 km/s, 4.5 ps, 2.3%; branch 3 at q = (0, 1/7, −1/7), ×2, 53 cm⁻¹, 5.2 km/s, 2.3 ps, 2.0%; branch 3 at q = (1/9, 0, −1/7), ×2, 47 cm⁻¹, 5.6 km/s, 2.2 ps, 2.0%; branch 3 at q = (1/9, 0, 0), ×2, 44 cm⁻¹, 5.5 km/s, 2.2 ps, 1.9%; branch 2 at q = (1/9, −1/7, 0), ×2, 32 cm⁻¹, 3.2 km/s, 5.7 ps, 1.9%; branch 3 at q = (0, 1/7, 0), ×2, 54 cm⁻¹, 5.7 km/s, 1.5 ps, 1.7%. The modes nearest Γ also stand for the longer waves that the mesh misses, so their shares, and those of the lowest frequencies, depend on the mesh. The four-phonon rates are sampled at random, so the lifetime and share of a mode that is scattered mostly that way can be far off.", "It would be 48% higher without four-phonon scattering, the same with one isotope of each element, and the same by relaxation times, which treat every collision as resisting the flow. Tunnelling between modes gives 54% of it, or 0.71 W/(m K), which is left out of the shares of the heat above. Our own correction for the longest sound waves, which phono3py's mesh samples poorly, gives 6% of the conductivity. In grains of 100 nm, whose walls scatter every phonon, it is 1.28 W/(m K), or 97% as much. That includes 0.71 W/(m K) of tunnelling, which was calculated again with the walls' scattering added to the modes' widths. Of the heat in those grains, tunnelling aside, half is carried below 64 cm⁻¹ and nine tenths below 323, and the lowest three branches carry 64%. With tunnelling, the conductivity within such a grain is 1.24 W/(m K) along a, 1.36 along b and 1.17 along c. Tunnelling isn't calculated again for the mean values without four-phonon scattering and with one isotope of each element, but is held at 0.71 W/(m K).", "By the fitted force constants, the lowest optical mode at Γ is 80 cm⁻¹, with 70% of its kinetic energy on O (28% on O3 and 26% on O2), 16% on F and 13% on S; and the lowest mode of the waves that double the cell, at q = (0, 0, 1/2), is 45 cm⁻¹, with 60% of its kinetic energy on O (37% on O4 and 12% on O1), 16% on Fe (16% on Fe1) and 14% on S. A mode can be low because its atoms are heavy, so these shares needn't show which atom is held most loosely.", "At 600 K its phonons are strongly damped. Heat then also shifts their frequencies, which is left out, and can change the value by a third or more.", "A separate calculation of its harmonic spectrum, by frozen waves, found no imaginary mode at its own wavevectors."]}, "run_times": {"this_property": ["Drawing of randomly displaced supercells: 4 s on 4 vCPUs (AMD EPYC).", "r²SCAN+U single point, 74 runs (spin-polarised): from 45 s (96 atoms, 2×2×2 k-mesh) to 7.8 min (128 atoms, 4 k-points) on 16 vCPUs, summing to 3.1 h.", "PBEsol+U single point, 3 runs (32 atoms, spin-polarised): from 9 s (30 k-points) to 24 s (120 k-points) on 16 vCPUs (AMD EPYC), summing to 46 s.", "PBEsol+U search for the lowest filling of the orbitals (32 atoms, 8 k-points, spin-polarised, light settings): 87 s on 4 vCPUs (AMD EPYC).", "PBEsol+U relaxation (32 atoms, 30 k-points, spin-polarised, 6 steps): 19 s on 16 vCPUs (AMD EPYC).", "PBEsol+U single point with band energies, 2 runs (32 atoms, 120 k-points, spin-polarised): 49 s (bands at 76 k-points) and 55 s (bands at 116 k-points) on 16 vCPUs (AMD EPYC).", "PBEsol+U DFPT permittivity and Born charges with their ground state (32 atoms, 30 k-points, further k-points of its own for the field's response, spin-polarised): 2.7 min on 16 vCPUs (AMD EPYC).", "phono3py and FourPhonon, phonon Boltzmann transport with three-phonon scattering and randomly sampled four-phonon processes, after a fit of force constants to given forces (16 atoms, 441 three-phonon q-points): 13 min on 16 vCPUs (AMD EPYC).", "Together these used 55 vCPU-hours."]}}